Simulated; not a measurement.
{"step": "CH3C(CH2)NC* → CH2C(CH2)NC* + H*", "face": "NiSi(111)", "about": "Part of a network of reactions for the thermal atomic layer deposition of NiSi on itself. The slab was cut from the crystal at rev-vdW-DF2's lattice (a = 5.156, b = 3.364, c = 5.600 Å), and is 8.2 Å thick, with its lowest 57% of atoms held and Ni and Si outermost. In rev-vdW-DF2 it had the lowest surface energy, by only 1 to 3%, of 39 endings of 9 low-index faces that aren't polar, each in its smallest cell, at chemical potentials midway between those of the film's equilibria with its two neighbouring solids. In rev-vdW-DF2's tests of this slab with Cl, CO and an adatom, a finer k-mesh than the energies' moved an energy of adsorption by up to 0.01 eV (0.8%), a wider cell (where the site was the same) by 0.009 eV (0.7%), and more held layers by 0.03 eV (2.3%), where the percentages are of those energies' mean size.", "method": "Plane-wave PAW DFT in our DFT code. rev-vdW-DF2 made the structures and vibrations, from starts that learned potentials proposed, and r²SCAN+rVV10, optB88-vdW and RPBE are single points on those structures. optB88-vdW is close kin to rev-vdW-DF2, so their agreement shows little, and RPBE has no dispersion, so it binds large fragments too weakly. A star marks what is adsorbed. Each fragment is alone in its cell on a clean face, where a film that grows is crowded and rough. Energies are electronic, with no zero-point energy unless they say so. The slab is Ni42Si48, with its lowest 51 atoms held, in a cell of 1.16 nm² by 25 Å, with a dipole correction. Its k-mesh is 2×2 shifted for structures and 3×3 shifted for energies, which are extrapolated from a Gaussian smearing of 0.2 eV. Each energy had a search for lower electronic states. rev-vdW-DF2's also tested for a magnet, and the other methods have spin only where it found one. Wavenumbers are with the slab held still, so by the reduced mass the stretch of a bond to one of its atoms is too low, by up to about half where that atom is much the lighter. Reactants and products are each at their lowest found, and apart, from runs that aren't among those timed here. Atoms count as bonded within 1.22 times the sum of their covalent radii plus 0.1 Å, and hollows of different stacking aren't told apart.", "search": "The learned potential PET-MAD began 18 scans and 40 guesses with the bonds half made, and refined the lowest, which it also tried at 24 other places. Another learned potential climbed from 32 copies of the lowest tops. A second search began from a low pose of CH3C(CH2)NC* that DFT had relaxed, and DFT also tried pulling that apart. DFT tried 2 of the lowest paths, and a lower one may exist. Moves between sites and conformers are taken to be faster than the step. One calculator jumped between all these structures, which is the likely cause of any warning on its trajectory's energy.", "known_errors": ["Against 15 barriers of small molecules on Ru, Rh, Ir and NiAl, derived from measurements (three are those of functionals that match molecular beams, one of them RPBE), the mean absolute error was 0.41 eV (46% of the mean size) in rev-vdW-DF2, 0.50 (55%) in r²SCAN+rVV10, 0.35 (39%) in optB88-vdW and 0.16 (18%) in RPBE. On average rev-vdW-DF2 put the 7 from the gas 0.56 eV (77%) too low, the 5 splittings on the surface 0.29 eV (31%) too low and the 3 recombinations 0.28 eV (22%) too high. In rev-vdW-DF2, 29 differences between them of over 0.2 eV (0.87 on average) were 58% off, and 86% had the right sign. So rev-vdW-DF2 missed our pass mark (0.2 eV and 25%, with differences under 50% off and 85% right in sign). RPBE met it. Trends between faces are barely tested. No measured case had a halogen, a precursor or a large ligand, or was on Mo or a silicide.", "A random 162 steps were searched again on PET-MAD alone, about three times as hard and from another seed. In rev-vdW-DF2 its top was over 0.1 eV lower (about 14% of a typical barrier) in 24, and that much higher in 11. Only 10 of the lower ones were converged saddles that lead to the products, and those were at most 0.5 eV lower.", "As a test of the program alone, VASP made r²SCAN+rVV10 single points on the same structures for 1099 steps of smaller fragments without spin. Its barriers differed from our DFT code's by a mean 0.004 eV (0.6% of their mean size), and by at most 0.03."], "outcome": "The top is a saddle that was converged on DFT's forces, with a negative curvature along its mode. DFT relaxations from its two sides gave the structures before and after it. Those could stop at 0.05 eV/Å, so either may be a shelf and no true minimum.", "top_above_the_reactants_eV": {"rev-vdW-DF2": 1.34, "r²SCAN+rVV10": 1.48, "optB88-vdW": 1.27, "RPBE": 1.34, "range": "0.21 eV, 15% of their mean size (0.21 eV without RPBE)"}, "reaction_energy_eV": {"rev-vdW-DF2": 0.11, "r²SCAN+rVV10": 0.11, "optB88-vdW": 0.04, "RPBE": 0.18, "range": "0.14 eV, 127% of their mean size (0.07 eV without RPBE)", "signs": "agree"}, "rates": {"about": "By transition-state theory, at kT/h over the highest in free energy of the top and the two sides, with no tunnelling, diffusion or count of equivalent paths. Where two fragments meet, a constant is per site, and is to be multiplied by both coverages. The adsorbate's atoms vibrate harmonically on a rigid slab, with imaginary modes and those under 50 cm⁻¹ raised to that, which understates the entropy of what is loosely bound.", "°C": [200, 300, 400], "forward": {"rev-vdW-DF2_zero_point_change_to_the_top_eV": -0.16, "rev-vdW-DF2_prefactor_over_the_top_at_300_°C_per_s": "8.7e+12", "log10_rate_constant_per_s": {"rev-vdW-DF2": [0.3, 2.6, 4.2], "r²SCAN+rVV10": [-1.2, 1.3, 3.1], "optB88-vdW": [1.1, 3.2, 4.7], "RPBE": [0.2, 2.5, 4.1], "range": [2.3, 1.9, 1.6], "range_without_RPBE": [2.3, 1.9, 1.6]}}, "backward": {"rev-vdW-DF2_zero_point_change_to_the_top_eV": -0.07, "rev-vdW-DF2_prefactor_over_the_top_at_300_°C_per_s": "1.2e+13", "log10_rate_constant_per_s": {"rev-vdW-DF2": [0.6, 2.9, 4.4], "r²SCAN+rVV10": [-0.8, 1.7, 3.4], "optB88-vdW": [0.7, 2.9, 4.5], "RPBE": [1.3, 3.4, 4.9], "range": [2.1, 1.7, 1.5], "range_without_RPBE": [1.5, 1.2, 1.1]}}}, "in_rev-vdW-DF2": {"apart": {"CH3C(CH2)NC*": "C to 1 Ni and 1 Si; N to 1 Si; C to 1 Si (×2)", "CH2C(CH2)NC*": "C to 1 Ni and 2 Si; N to 1 Si; C to 1 Si (×2)", "H*": "H to 1 Si"}, "along_the_path": {"before": {"eV_against_the_top_on_the_structures_mesh": -0.99, "parting_C7–H10_Å": 1.1, "bonded": "C to 1 Ni and 2 Si; C to 1 Si"}, "top": {"eV_against_the_top_on_the_structures_mesh": 0.0, "parting_C7–H10_Å": 1.55, "bonded": "C to 1 Ni and 2 Si; N to 1 Si; C to 1 Si; H to 1 Si"}, "after": {"eV_against_the_top_on_the_structures_mesh": -0.27, "parting_C7–H10_Å": 2.54, "bonded": "C to 1 Ni and 2 Si; N to 1 Si; C to 1 Si; H to 1 Si"}}, "at_the_top": {"bonds_to_the_slab_Å": {"C1–Si(s)": [1.85, 2.33], "C1–Ni(s)": [1.86], "N2–Si(s)": [1.93], "C4–Si(s)": [1.96], "H10–Si(s)": [1.62]}, "own_bonds_Å": {"C1–N2": 1.34, "N2–C3": 1.39, "C3–C4": 1.48, "C3–C7": 1.39}, "bader_charge_e": -2.24, "bader_charges_e": {"C1": -0.43, "N2": -1.41, "C3": 0.38, "C4": -0.57, "C7": -0.05}, "work_function_eV": {"clean": 4.92, "with_it": 4.36}, "d_band_centre_of_the_bonded_atoms_when_clean_eV": -2.02, "largest_move_of_a_slab_atom_Å": 0.34, "wavenumbers_cm-1": "816i 152 212 271 280 301 387 411 482 520 539 627 681 749 842 872 907 974 1040 1060 1250 1276 1332 1379 1401 1545 2934 3023 3038 3136", "structure_Å": "C1 0.00 0.00 0.74; N2 0.69 0.98 1.32; C3 1.89 0.86 2.02; C4 2.64 -0.41 1.90; H5 2.00 -1.29 2.08; H6 3.51 -0.45 2.57; C7 2.40 2.04 2.54; H8 1.71 2.86 2.75; H9 3.33 2.01 3.11; H10 2.92 2.81 1.30; Si(s) 0.50 2.02 -0.29; Si(s) 0.04 -1.63 -0.13; Ni(s) -1.51 0.41 -0.28; Si(s) 3.22 -0.51 0.03; Si(s) 3.41 2.84 -0.25"}}, "notes_on_the_results": {"doubts": ["CH3C(CH2)NC* moves an atom of the slab by 1.05 Å, so it doesn't simply lie on the face as that was cut."]}, "run_times": ["a search for a fragment's poses with the learned potential PET-MAD (100 atoms): 1,047 s on 16 vCPUs (AMD EPYC).", "a search for a step's saddles with the learned potential PET-MAD, 2 runs (100 atoms): 1,122 to 1,181 s each on 16 vCPUs (AMD EPYC).", "rev-vdW-DF2 search for a saddle and its ends in our DFT code, with the learned potential PET-MAD choosing the steps, 3 runs (100 atoms): 553 to 1,458 s each on 16 vCPUs (AMD EPYC, Intel Xeon).", "rev-vdW-DF2 relaxation of a slab in our DFT code (90 atoms): 40 s on 16 vCPUs (AMD EPYC).", "rev-vdW-DF2 single point on a slab in our DFT code, with a search for lower electronic states, 3 runs (90 to 100 atoms): 27 to 294 s each on 16 vCPUs (AMD EPYC).", "r²SCAN+rVV10 single point on a slab in our DFT code, with a search for lower electronic states, 2 runs (90 to 100 atoms): 126 to 145 s each on 16 vCPUs (AMD EPYC).", "optB88-vdW single point on a slab in our DFT code, with a search for lower electronic states, 2 runs (90 to 100 atoms): 44 to 137 s each on 16 vCPUs (AMD EPYC, Intel Xeon).", "RPBE single point on a slab in our DFT code, with a search for lower electronic states, 2 runs (90 to 100 atoms): 29 to 40 s each on 16 vCPUs (AMD EPYC).", "searches for saddles and their ends with a learned potential, and not DFT (100 atoms): 17 s on one shared H100.", "rev-vdW-DF2 force constants of an adsorbate by finite differences in our DFT code, 2 runs (100 atoms): 987 to 1,541 s each on 16 vCPUs (AMD EPYC, Intel Xeon)."]}